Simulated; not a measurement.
{"material": "amorphous Ga₀.₈La₀.₂O₁.₀₉N₀.₂₇ on GaN", "family": "amorphous insulators on GaN and silicon carbide", "design": {"channel": "GaN", "host": "Ga", "guest": "La", "share": 0.2, "nitrogen": 0.2}, "what": "one cell of amorphous Ga₀.₈La₀.₂O₁.₀₉N₀.₂₇", "formula": "Ga40La10N14O54", "method": "Quenched from the melt with the learned potential PET-MAD, which also gave the vibrations, and relaxed with its cell in r²SCAN (our DFT code). The gap with vibrations is from one snapshot, so its difference from the gap at rest is noisy. A gap is at Γ. It passes over one filled level for every 20 anions, and up to as many empty ones that are spread over fewer than ten atoms. The optical permittivity is from r²SCAN in VASP.", "check_against_measurements": {"summary": "Barriers for holes were compared with 18 photoemission values from three groups, mostly of simple oxides on GaN. A change of insulator within one group's values was 0.63 eV off, against 1.03 eV for predicting no change, but among the metal oxides alone it was hardly better than predicting no change. Barriers for electrons failed the same check (1.6 eV off, no better than no change), and oxynitrides, the interface's own dipole and the other properties are unchecked.", "properties": {"barrier for holes": {"bar": "missed, with an error in a change of 0.63 eV, where 0.5 was allowed and predicting no change gives 1.03", "least_change_taken_as_resolved": "0.65 eV"}}, "failed": {"barrier for electrons": "an error in a change of 1.63 eV, against a bar of 0.50 and 1.60 for predicting no change"}}, "known_limit": "Against 12 measured cases on GaN and SiC, ten of this method's conduction edges were within about 0.8 eV, as often high as low. MgO's was about 3 eV too low, and that of an oxide of Al and Ti 1.5 eV too high. So a change in the barrier for electrons between insulators was no better than predicting none.", "caveats": ["By our own rule, a cell is partly crystallised if its cations' strongest Bragg peak is over half a perfect crystal's. Glassy ones have 0.15 to 0.4 of it, and some lie between.", "The hybrid's gaps of these glasses can miss those of real films by about 2 eV either way. Silica's is 9.9 eV against a measured 8.9 (Afanas'ev and Stesmans, 2000), and MgO's barriers on GaN are 2.3 eV for holes and 0.1 for electrons, against a measured 1.2 and 2.8 (Supardan and colleagues, 2019)."], "quench_ps": 15.0, "partly_crystallised": false, "density_g_cm3": 5.324, "optical_permittivity_zz": 3.968, "gap_ev": {"r2scan": 2.495, "hse06": 3.443, "dielectric_dependent_pbe0": 4.187, "dielectric_dependent_pbe0_with_vibrations": 3.972}, "cations": {"Ga": {"anions_around": 4.1, "median_bond_angstrom": 1.888}, "La": {"anions_around": 6.6, "median_bond_angstrom": 2.476}}, "largest_force_left_ev_angstrom": 0.038, "structure_from_learned_potential": {"lattice_angstrom": [[11.804, 0.0, 0.0], [0.0, 11.804, 0.0], [0.0, 0.0, 11.804]], "sites_fractional": [["O", 0.0183, 0.1245, 0.2161], ["O", 0.6781, 0.5029, 0.6439], ["La", 0.2599, 0.5785, 0.3565], ["O", 0.4392, 0.7077, 0.5674], ["Ga", 0.4338, 0.6469, 0.9221], ["Ga", 0.7066, 0.3659, 0.5394], ["Ga", 0.7545, 0.7422, 0.2669], ["Ga", 0.594, 0.5962, 0.1173], ["O", 0.1264, 0.5269, 0.8654], ["La", 0.0073, 0.2567, 0.596], ["O", 0.3142, 0.5628, 0.9834], ["Ga", 0.6688, 0.2385, 0.7451], ["La", 0.6288, 0.0398, 0.2167], ["N", 0.7782, 0.959, 0.6396], ["Ga", 0.9922, 0.4654, 0.8092], ["Ga", 0.3066, 0.0165, 0.9521], ["Ga", 0.7122, 0.9375, 0.4626], ["O", 0.2483, 0.7438, 0.1876], ["O", 0.6465, 0.6314, 0.2591], ["Ga", 0.8404, 0.069, 0.7389], ["O", 0.5885, 0.0319, 0.4364], ["Ga", 0.9474, 0.7303, 0.6907], ["O", 0.4348, 0.2158, 0.4472], ["Ga", 0.3483, 0.0239, 0.22], ["O", 0.8754, 0.0597, 0.8876], ["O", 0.9742, 0.9127, 0.0403], ["Ga", 0.6914, 0.8305, 0.681], ["La", 0.568, 0.6093, 0.4437], ["O", 0.4583, 0.917, 0.1872], ["O", 0.2162, 0.5087, 0.1712], ["O", 0.6769, 0.2342, 0.2519], ["O", 0.8601, 0.9987, 0.428], ["O", 0.6447, 0.106, 0.8314], ["Ga", 0.9221, 0.9481, 0.5641], ["O", 0.3481, 0.3234, 0.0388], ["O", 0.816, 0.7268, 0.1257], ["N", 0.1904, 0.6533, 0.6513], ["O", 0.9964, 0.0472, 0.669], ["O", 0.702, 0.8793, 0.3093], ["Ga", 0.5662, 0.8577, 0.9708], ["Ga", 0.7993, 0.5576, 0.729], ["Ga", 0.5548, 0.4795, 0.7494], ["La", 0.4297, 0.8778, 0.4802], ["Ga", 0.1232, 0.973, 0.7305], ["N", 0.0325, 0.8624, 0.3093], ["O", 0.624, 0.3645, 0.8301], ["O", 0.4871, 0.488, 0.1633], ["O", 0.791, 0.7155, 0.7135], ["Ga", 0.5316, 0.0022, 0.7841], ["N", 0.6906, 0.9391, 0.0257], ["Ga", 0.3541, 0.6356, 0.6668], ["Ga", 0.1023, 0.2291, 0.3074], ["Ga", 0.1569, 0.7872, 0.565], ["N", 0.9591, 0.5665, 0.6802], ["O", 0.1472, 0.4106, 0.5491], ["O", 0.0522, 0.8315, 0.781], ["O", 0.0911, 0.305, 0.0376], ["O", 0.6649, 0.4356, 0.4052], ["Ga", 0.0233, 0.8127, 0.9361], ["Ga", 0.7421, 0.0898, 0.9665], ["O", 0.8414, 0.676, 0.3772], ["Ga", 0.8624, 0.6024, 0.0155], ["O", 0.011, 0.5639, 0.0891], ["Ga", 0.2031, 0.0592, 0.472], ["O", 0.4128, 0.4916, 0.6872], ["O", 0.4339, 0.7138, 0.3285], ["N", 0.9936, 0.805, 0.5564], ["O", 0.0542, 0.6013, 0.4267], ["O", 0.4519, 0.9681, 0.9232], ["Ga", 0.3051, 0.2117, 0.1345], ["O", 0.1545, 0.7349, 0.9611], ["N", 0.2193, 0.0537, 0.8262], ["N", 0.6024, 0.2675, 0.605], ["Ga", 0.9789, 0.7442, 0.4038], ["Ga", 0.3509, 0.4651, 0.0985], ["O", 0.341, 0.7067, 0.8098], ["O", 0.8867, 0.737, 0.927], ["Ga", 0.7286, 0.4073, 0.9417], ["O", 0.0502, 0.3252, 0.7769], ["O", 0.8717, 0.3825, 0.1586], ["N", 0.2511, 0.0641, 0.0895], ["O", 0.8172, 0.1035, 0.1129], ["La", 0.5103, 0.3237, 0.3046], ["Ga", 0.1885, 0.8501, 0.3052], ["Ga", 0.1692, 0.6302, 0.0791], ["Ga", 0.9907, 0.0165, 0.3314], ["Ga", 0.4153, 0.7676, 0.1841], ["Ga", 0.8251, 0.8545, 0.0347], ["Ga", 0.0817, 0.5472, 0.5764], ["O", 0.6361, 0.8125, 0.5317], ["O", 0.7327, 0.2618, 0.9968], ["N", 0.8482, 0.4956, 0.8763], ["La", 0.3395, 0.34, 0.5648], ["Ga", 0.187, 0.6626, 0.8191], ["O", 0.5933, 0.8563, 0.8015], ["N", 0.0654, 0.1269, 0.4307], ["Ga", 0.3214, 0.1167, 0.7107], ["N", 0.2826, 0.9754, 0.3559], ["N", 0.5041, 0.7237, 0.049], ["O", 0.5589, 0.587, 0.8581], ["O", 0.2053, 0.9337, 0.597], ["O", 0.2335, 0.7611, 0.4328], ["Ga", 0.0315, 0.4075, 0.137], ["La", 0.0226, 0.111, 0.0273], ["O", 0.4095, 0.475, 0.4216], ["O", 0.7157, 0.5271, 0.0482], ["O", 0.8609, 0.3676, 0.512], ["Ga", 0.7868, 0.255, 0.1464], ["O", 0.232, 0.161, 0.5873], ["O", 0.0446, 0.3756, 0.2935], ["Ga", 0.5325, 0.1386, 0.5423], ["La", 0.8695, 0.472, 0.347], ["La", 0.222, 0.348, 0.8791], ["O", 0.345, 0.2648, 0.7566], ["O", 0.2499, 0.2613, 0.2692], ["O", 0.447, 0.1502, 0.198], ["O", 0.8225, 0.2203, 0.7099], ["N", 0.4539, 0.041, 0.6525]]}, "structure_after_r2scan": {"lattice_angstrom": [[11.628, -0.18, 0.145], [-0.18, 11.673, -0.156], [0.145, -0.156, 12.043]], "sites_fractional": [["O", 0.0196, 0.1258, 0.2226], ["O", 0.6778, 0.4999, 0.6513], ["La", 0.2207, 0.5283, 0.3571], ["O", 0.4409, 0.7123, 0.5705], ["Ga", 0.4342, 0.6456, 0.9211], ["Ga", 0.7039, 0.3708, 0.5441], ["Ga", 0.757, 0.7434, 0.2634], ["Ga", 0.5899, 0.5965, 0.117], ["O", 0.123, 0.5383, 0.8658], ["La", 0.0025, 0.2529, 0.5934], ["O", 0.3117, 0.5608, 0.9852], ["Ga", 0.6686, 0.2337, 0.743], ["La", 0.6341, 0.0407, 0.2181], ["N", 0.7795, 0.9583, 0.6431], ["Ga", 0.9913, 0.4677, 0.8086], ["Ga", 0.3021, 0.0129, 0.9526], ["Ga", 0.7179, 0.938, 0.4613], ["O", 0.2536, 0.7422, 0.1837], ["O", 0.6454, 0.6293, 0.2556], ["Ga", 0.8417, 0.0676, 0.7446], ["O", 0.5939, 0.0316, 0.4383], ["Ga", 0.947, 0.7296, 0.6932], ["O", 0.4331, 0.2106, 0.4505], ["Ga", 0.3471, 0.0211, 0.2155], ["O", 0.8803, 0.0672, 0.8888], ["O", 0.9712, 0.915, 0.0386], ["Ga", 0.6891, 0.827, 0.6782], ["La", 0.5576, 0.6151, 0.4357], ["O", 0.4601, 0.9228, 0.1665], ["O", 0.2018, 0.5054, 0.1602], ["O", 0.6779, 0.2413, 0.2543], ["O", 0.8706, 0.0024, 0.4383], ["O", 0.6499, 0.1015, 0.829], ["Ga", 0.9248, 0.9437, 0.569], ["O", 0.3497, 0.3221, 0.0309], ["O", 0.8114, 0.7286, 0.1208], ["N", 0.1907, 0.6522, 0.6512], ["O", 0.0026, 0.0452, 0.6702], ["O", 0.7155, 0.8865, 0.3066], ["Ga", 0.559, 0.8621, 0.9751], ["Ga", 0.7946, 0.5586, 0.7401], ["Ga", 0.5506, 0.4699, 0.7514], ["La", 0.4292, 0.8801, 0.4825], ["Ga", 0.1287, 0.9704, 0.7256], ["N", 0.037, 0.859, 0.3172], ["O", 0.6178, 0.3566, 0.8316], ["O", 0.4753, 0.4921, 0.1715], ["O", 0.7885, 0.7163, 0.7185], ["Ga", 0.5315, 0.9957, 0.7828], ["N", 0.6894, 0.9428, 0.0233], ["Ga", 0.355, 0.6358, 0.6674], ["Ga", 0.1084, 0.2354, 0.3061], ["Ga", 0.1606, 0.7784, 0.5583], ["N", 0.9554, 0.5647, 0.6851], ["O", 0.1499, 0.4143, 0.5302], ["O", 0.0577, 0.8265, 0.7829], ["O", 0.0879, 0.3103, 0.0318], ["O", 0.658, 0.4383, 0.4151], ["Ga", 0.0253, 0.8132, 0.9375], ["Ga", 0.7423, 0.093, 0.966], ["O", 0.8363, 0.6752, 0.3721], ["Ga", 0.8615, 0.6007, 0.0161], ["O", 0.0103, 0.5727, 0.0857], ["Ga", 0.2141, 0.0618, 0.4706], ["O", 0.4101, 0.4911, 0.6891], ["O", 0.453, 0.745, 0.3292], ["N", 0.9943, 0.8001, 0.5595], ["O", 0.0353, 0.5916, 0.4352], ["O", 0.4491, 0.9665, 0.9213], ["Ga", 0.3126, 0.2124, 0.1298], ["O", 0.1616, 0.7467, 0.9618], ["N", 0.2207, 0.049, 0.8283], ["N", 0.601, 0.2677, 0.6103], ["Ga", 0.9754, 0.7417, 0.4088], ["Ga", 0.3447, 0.4634, 0.0977], ["O", 0.3443, 0.7046, 0.8112], ["O", 0.8862, 0.7344, 0.9256], ["Ga", 0.7202, 0.4043, 0.9406], ["O", 0.061, 0.3352, 0.7624], ["O", 0.8767, 0.3893, 0.1618], ["N", 0.2499, 0.0638, 0.0908], ["O", 0.8191, 0.1115, 0.1111], ["La", 0.5045, 0.325, 0.3065], ["Ga", 0.1945, 0.8367, 0.3089], ["Ga", 0.1728, 0.6372, 0.0733], ["Ga", 0.0006, 0.016, 0.3365], ["Ga", 0.4194, 0.7701, 0.1848], ["Ga", 0.8197, 0.8535, 0.0292], ["Ga", 0.0761, 0.5439, 0.5807], ["O", 0.6429, 0.8097, 0.5276], ["O", 0.7244, 0.2612, 0.0005], ["N", 0.8454, 0.4928, 0.8784], ["La", 0.3383, 0.3382, 0.5703], ["Ga", 0.1837, 0.6747, 0.8152], ["O", 0.5901, 0.8508, 0.7998], ["N", 0.0815, 0.1341, 0.428], ["Ga", 0.3256, 0.118, 0.7174], ["N", 0.2893, 0.9708, 0.3539], ["N", 0.5042, 0.7212, 0.0487], ["O", 0.5586, 0.5783, 0.8609], ["O", 0.211, 0.9277, 0.5912], ["O", 0.2282, 0.7374, 0.4247], ["Ga", 0.0389, 0.4177, 0.1349], ["La", 0.0238, 0.1126, 0.0343], ["O", 0.3953, 0.4713, 0.4223], ["O", 0.7098, 0.5218, 0.0493], ["O", 0.8598, 0.3631, 0.5092], ["Ga", 0.7849, 0.263, 0.1435], ["O", 0.2356, 0.1549, 0.5959], ["O", 0.0525, 0.3846, 0.2922], ["Ga", 0.5329, 0.1379, 0.5436], ["La", 0.8624, 0.4693, 0.3492], ["La", 0.2238, 0.3601, 0.8787], ["O", 0.3469, 0.2698, 0.76], ["O", 0.2573, 0.2817, 0.2596], ["O", 0.4474, 0.1533, 0.1981], ["O", 0.8258, 0.2192, 0.7099], ["N", 0.4568, 0.0405, 0.6562]]}, "run_times": ["r²SCAN and HSE06 on the channel's crystal in our DFT code (4 atoms): 11 s on 16 vCPUs (Intel Xeon).", "melt, quench and vibrations of the glass with PET-MAD, 6 runs (118 atoms): 1,920 to 2,271 s each on 4 vCPUs (AMD EPYC).", "r²SCAN relaxation of the glass in our DFT code, 6 runs (118 atoms): 245 to 579 s each on 16 vCPUs (AMD EPYC, Intel Xeon).", "levels of the glass in our DFT code, once with HSE06 and twice with dielectric-dependent PBE0, 6 runs (118 atoms): 449 to 934 s each on 16 vCPUs (AMD EPYC, Intel Xeon).", "melt and quench of the insulator on the channel with PET-MAD, 10 runs (306 atoms): 1,355 to 2,861 s each on 16 vCPUs (AMD EPYC).", "r²SCAN relaxation of the stack in our DFT code, 10 runs (396 atoms): 473 to 1,225 s each on 16 vCPUs (AMD EPYC, Intel Xeon)."]}